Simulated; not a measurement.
{"material": "amorphous SiO₂/largely crystalline HfO₂ with an oxide layer of 75% In and 25% La", "family": "dipole layers between amorphous silica and largely crystalline hafnia", "design": {"dopant": "La", "codopant": "In", "share": 75}, "added_cations_1e14_per_cm2": {"In": 5.44, "La": 1.81}, "method": "Learned potentials made this structure. NEP89 quenched the two films, and PET-MAD relaxed them, and then, with every mass set to 25 u, melted the middle of the stack at 5000 K, held it at 3200 K for 4.5 ps, cooled it to 1400 K in 9 ps and then to 100 K, and relaxed it. r²SCAN at 500 eV (PAW, Γ point, dipole correction) then relaxed it for up to 12 steps, towards 0.12 eV/Å. Atoms tagged 0 stayed where the potentials put them, and those tagged 2 moved as one body. The undoped stacks' and crystalline oxides' values were calculated beforehand in the DFT code, with the same PAW files. A threshold shift is the vacuum step of a blank, which is the same stack with a layer of HfO₂, less this stack's.", "check_against_measurements": "This method missed its check: for six elements, differences between mean shifts were 0.32 V off, where 0.25 was allowed and predicting no change gives 0.44. That supports a large change's direction, and not its size. The other quantities are unchecked. No measured shift was compared for In.", "limits": "There is no silicon channel, gate metal or fixed charge, and the layer was put at the interface by hand. The potentials have no explicit long-range electrostatics. PET-MAD's energies favour large dipoles more than r²SCAN's do, so it probably exaggerates differences between layers. The slab's free faces can set its gap. The melt's height is fixed by an assumed volume for each oxide, which the added thickness mostly repeats.", "note": "This is one small glass. Its step scatters from glass to glass by 0.6 to 1.2 V, depending on the layer, so only the mean of many is a prediction. A state's shares are as the DFT code divides it among the atoms, and another division would give other shares.", "zero_of_the_shifts": "The blank only adds HfO₂ to HfO₂, which should shift nothing, yet its vacuum step lies 0.26 ± 0.05 V from that of the stack with no layer, for an unknown cause. So the zero of these shifts is unsure by about that much, and those from the blank were mostly more negative than the measured ones. This layer's mean shift is negative from the blank and positive from the stack with no layer, so the calculation doesn't show which way it moves a threshold.", "threshold_shift_of_all_cells_V": {"mean": -0.252, "standard_error": 0.069, "cells": 127, "mean_from_the_stack_with_no_layer": 0.016}, "r2SCAN": {"vacuum_step_hafnia_less_silica_eV": -1.027, "slab_gap_eV": 2.996, "highest_filled_state_shares": {"O": 0.96, "Si": 0.0, "Hf": 0.04, "In": 0.0, "La": 0.0}, "lowest_empty_state_shares": {"O": 0.55, "Si": 0.04, "Hf": 0.01, "In": 0.38, "La": 0.01}, "threshold_shift_V": -1.359, "largest_force_left_eV_per_angstrom": 0.09, "dopants": {"In": {"effective_coordination_number": 4.09, "oxygen_bond_angstrom": 2.072, "share_of_its_oxygens_on_Si": 0.53, "share_of_its_oxygens_on_Hf": 0.37}, "La": {"effective_coordination_number": 5.43, "oxygen_bond_angstrom": 2.429, "share_of_its_oxygens_on_Si": 0.58, "share_of_its_oxygens_on_Hf": 0.5}}, "Si_O_Si_bridges": 41, "oxygens_on_one_Si": 14, "O_O_bonds": 0}, "structure_from_the_learned_potentials": {"cell_angstrom": [10.5, 10.5, 29.0], "elements": "O Si Si Si O O O Si O O O Si Si O Si O Si Si Si O Si O O Si O O O Si Si O O O O O Si O O Si O O Si O O O O Si O O Si O O O O Si O Si O O O Si Si O O Si O O O O O O O O Hf O O Hf O O O O Hf O O Hf Hf O Hf O O O Hf O Hf O O O O O Hf O Hf O O O Hf O O Hf O O Hf Hf O O Hf O O O O Hf Hf O O O O Hf O Hf O O Hf O O O Hf O O O Hf O Hf O O Hf O O In O O In O O O O La In O In La In O In O O", "tags": "11100011111001000110111001011001110001011000001100101011000001110010000121212211121221122211111221212111221211112122221122111122221211222222112111111111111111111111", "positions_angstrom": [[1.376, 1.735, 16.508], [3.509, 4.965, 13.183], [6.333, 7.482, 9.114], [1.159, 3.825, 5.899], [6.919, 7.622, 5.915], [6.469, 1.469, 6.136], [10.047, 4.321, 9.877], [9.126, 3.662, 11.031], [7.147, 3.726, 18.311], [7.832, 0.004, 11.009], [3.498, 8.393, 11.08], [8.874, 3.632, 6.224], [10.361, 4.846, 8.4], [10.253, 3.165, 12.069], [3.841, 4.795, 5.703], [1.033, 4.197, 7.486], [7.846, 0.888, 6.814], [8.317, 1.032, 9.882], [4.185, 9.508, 10.071], [4.77, 3.497, 5.304], [7.991, 3.349, 16.929], [9.919, 1.0, 9.839], [1.53, 8.259, 12.763], [8.081, 8.376, 6.799], [1.217, 0.791, 8.136], [8.029, 4.63, 11.794], [1.856, 8.238, 7.317], [3.296, 1.096, 12.176], [0.515, 10.459, 9.312], [8.982, 2.022, 6.518], [10.392, 9.069, 8.768], [7.075, 2.112, 16.404], [4.258, 3.94, 9.799], [2.069, 4.599, 12.507], [2.26, 1.358, 7.033], [3.602, 4.779, 7.302], [3.718, 9.927, 8.526], [8.439, 9.589, 12.234], [2.317, 4.683, 5.11], [8.047, 2.581, 10.396], [1.327, 3.132, 12.535], [7.567, 8.204, 8.358], [1.594, 2.268, 5.884], [10.159, 4.002, 5.273], [4.715, 6.122, 5.381], [6.066, 3.047, 6.187], [3.582, 6.56, 13.012], [5.586, 8.776, 9.76], [0.318, 7.854, 7.792], [0.245, 6.421, 8.566], [1.337, 9.998, 10.635], [8.157, 9.908, 6.257], [1.323, 2.606, 14.031], [4.162, 3.597, 8.244], [7.456, 9.81, 13.495], [3.177, 8.065, 12.646], [7.372, 3.883, 5.663], [3.384, 2.216, 7.845], [7.768, 0.681, 8.399], [3.17, 9.232, 7.15], [5.41, 7.195, 6.391], [4.314, 1.528, 13.331], [6.636, 6.436, 10.297], [1.019, 9.738, 12.217], [5.585, 6.609, 7.906], [2.811, 0.039, 6.257], [3.997, 8.954, 13.759], [9.612, 7.793, 6.671], [8.996, 4.578, 7.547], [4.389, 8.449, 6.459], [5.712, 3.369, 7.759], [2.156, 0.148, 12.96], [4.267, 0.015, 23.461], [4.679, 6.922, 18.254], [5.739, 0.016, 22.076], [3.282, 10.468, 19.748], [2.974, 8.773, 23.833], [8.259, 7.014, 21.882], [4.469, 10.237, 17.825], [7.108, 8.642, 20.07], [0.613, 1.666, 18.405], [8.263, 3.515, 21.883], [9.693, 1.817, 19.947], [4.267, 3.516, 23.464], [6.851, 5.268, 22.367], [7.211, 6.77, 18.117], [0.723, 5.414, 18.457], [5.734, 7.017, 22.074], [0.168, 1.765, 23.884], [0.168, 8.767, 23.886], [5.518, 1.586, 17.872], [7.735, 4.55, 15.885], [8.476, 3.393, 19.854], [7.184, 1.794, 20.252], [1.854, 5.286, 20.208], [3.014, 0.017, 21.875], [5.415, 8.764, 23.889], [1.856, 8.789, 20.214], [9.519, 3.515, 23.464], [4.34, 5.24, 20.184], [1.601, 5.27, 22.362], [1.883, 1.767, 20.163], [9.176, 6.877, 14.662], [1.146, 8.859, 16.341], [1.604, 1.768, 22.36], [0.483, 7.019, 22.071], [9.896, 7.094, 17.877], [6.854, 1.766, 22.369], [4.378, 1.686, 19.627], [9.862, 0.013, 18.196], [5.851, 8.728, 18.335], [8.517, 7.002, 19.693], [5.739, 3.517, 22.077], [7.111, 5.313, 20.291], [1.603, 8.768, 22.359], [0.488, 0.018, 22.07], [0.166, 5.267, 23.886], [5.412, 5.267, 23.89], [2.292, 2.231, 11.56], [3.211, 3.48, 19.723], [9.517, 7.016, 23.463], [8.265, 0.01, 21.883], [1.711, 3.589, 18.297], [9.617, 8.703, 19.917], [1.887, 7.068, 18.349], [8.42, 0.053, 19.708], [3.012, 3.518, 21.879], [9.522, 0.014, 23.463], [8.225, 5.268, 23.837], [8.228, 1.768, 23.838], [0.603, 8.823, 18.481], [2.972, 5.272, 23.833], [6.3, 8.422, 16.281], [3.586, 4.404, 14.73], [6.852, 8.766, 22.367], [3.007, 7.026, 21.877], [0.486, 3.518, 22.071], [2.975, 1.769, 23.832], [4.264, 7.018, 23.462], [5.416, 1.766, 23.889], [3.278, 7.053, 19.804], [1.907, 10.486, 18.278], [8.225, 8.766, 23.84], [5.733, 5.261, 18.774], [8.588, 8.072, 11.729], [9.612, 5.181, 19.681], [5.968, 8.661, 14.246], [0.944, 5.28, 16.36], [9.442, 3.095, 17.644], [0.358, 7.14, 15.724], [6.54, 6.653, 14.055], [9.994, 10.077, 12.594], [4.607, 3.682, 18.145], [4.125, 0.373, 10.955], [5.56, 2.915, 14.583], [7.544, 6.662, 15.992], [4.422, 8.791, 19.93], [1.888, 3.566, 15.741], [2.75, 0.088, 15.795], [5.854, 4.665, 10.783], [4.419, 1.767, 16.19], [8.18, 6.457, 12.812], [6.937, 0.049, 18.321], [4.907, 4.343, 12.584]]}, "structure_after_r2SCAN": {"cell_angstrom": [10.5, 10.5, 29.0], "elements": "O Si Si Si O O O Si O O O Si Si O Si O Si Si Si O Si O O Si O O O Si Si O O O O O Si O O Si O O Si O O O O Si O O Si O O O O Si O Si O O O Si Si O O Si O O O O O O O O Hf O O Hf O O O O Hf O O Hf Hf O Hf O O O Hf O Hf O O O O O Hf O Hf O O O Hf O O Hf O O Hf Hf O O Hf O O O O Hf Hf O O O O Hf O Hf O O Hf O O O Hf O O O Hf O Hf O O Hf O O In O O In O O O O La In O In La In O In O O", "tags": "11100011111001000110111001011001110001011000001100101011000001110010000121212211121221122211111221212111221211112122221122111122221211222222112111111111111111111111", "positions_angstrom": [[1.398, 1.55, 16.228], [3.506, 4.895, 13.054], [6.347, 7.467, 9.111], [1.159, 3.825, 5.899], [6.919, 7.622, 5.915], [6.469, 1.469, 6.136], [10.094, 4.315, 9.872], [9.134, 3.642, 10.977], [7.248, 3.611, 17.984], [7.791, 0.109, 11.029], [3.432, 8.307, 10.958], [8.874, 3.632, 6.224], [10.361, 4.846, 8.4], [10.232, 3.083, 12.0], [3.841, 4.795, 5.703], [1.033, 4.197, 7.486], [7.846, 0.888, 6.814], [8.314, 1.057, 9.861], [4.175, 9.453, 10.04], [4.77, 3.497, 5.304], [8.073, 3.204, 16.608], [9.912, 0.997, 9.833], [1.482, 8.214, 12.675], [8.081, 8.376, 6.799], [1.217, 0.791, 8.136], [8.033, 4.606, 11.71], [1.856, 8.238, 7.317], [3.258, 1.055, 12.089], [0.507, 10.46, 9.3], [8.982, 2.022, 6.518], [10.392, 9.069, 8.768], [7.154, 1.954, 16.128], [4.276, 3.945, 9.791], [2.076, 4.529, 12.35], [2.26, 1.358, 7.033], [3.602, 4.779, 7.302], [3.718, 9.927, 8.526], [8.446, 9.6, 12.149], [2.317, 4.683, 5.11], [8.037, 2.62, 10.287], [1.326, 3.07, 12.396], [7.567, 8.204, 8.358], [1.594, 2.268, 5.884], [10.159, 4.002, 5.273], [4.715, 6.122, 5.381], [6.066, 3.047, 6.187], [3.524, 6.496, 12.912], [5.592, 8.741, 9.772], [0.318, 7.854, 7.792], [0.245, 6.421, 8.566], [1.337, 9.982, 10.601], [8.157, 9.908, 6.257], [1.368, 2.53, 13.872], [4.162, 3.597, 8.244], [7.462, 9.674, 13.408], [3.121, 7.987, 12.524], [7.372, 3.883, 5.663], [3.384, 2.216, 7.845], [7.768, 0.681, 8.399], [3.17, 9.232, 7.15], [5.41, 7.195, 6.391], [4.278, 1.504, 13.221], [6.687, 6.42, 10.288], [0.99, 9.713, 12.17], [5.585, 6.609, 7.906], [2.811, 0.039, 6.257], [3.959, 8.893, 13.6], [9.612, 7.793, 6.671], [8.996, 4.578, 7.547], [4.389, 8.449, 6.459], [5.712, 3.369, 7.759], [2.139, 0.107, 12.901], [4.36, -0.151, 23.132], [4.752, 6.763, 17.952], [5.832, -0.15, 21.747], [3.371, 10.3, 19.439], [3.067, 8.607, 23.504], [8.352, 6.848, 21.553], [4.559, 10.078, 17.575], [7.194, 8.466, 19.762], [0.686, 1.483, 18.108], [8.356, 3.349, 21.554], [9.763, 1.663, 19.632], [4.36, 3.35, 23.135], [6.944, 5.102, 22.038], [7.297, 6.597, 17.8], [0.786, 5.272, 18.134], [5.827, 6.851, 21.745], [0.261, 1.599, 23.555], [0.26, 8.601, 23.557], [5.629, 1.41, 17.629], [7.747, 4.388, 15.549], [8.557, 3.246, 19.526], [7.245, 1.648, 19.892], [1.938, 5.112, 19.872], [3.107, -0.15, 21.546], [5.508, 8.598, 23.56], [1.945, 8.62, 19.889], [9.612, 3.349, 23.135], [4.428, 5.077, 19.88], [1.694, 5.104, 22.033], [1.963, 1.629, 19.834], [9.196, 6.779, 14.358], [1.201, 8.711, 16.054], [1.697, 1.602, 22.032], [0.576, 6.853, 21.742], [9.962, 6.952, 17.578], [6.947, 1.6, 22.04], [4.454, 1.532, 19.342], [9.939, -0.15, 17.887], [5.921, 8.564, 18.063], [8.603, 6.842, 19.376], [5.832, 3.351, 21.748], [7.198, 5.148, 19.971], [1.696, 8.602, 22.03], [0.581, -0.149, 21.741], [0.258, 5.101, 23.557], [5.505, 5.101, 23.561], [2.256, 2.149, 11.403], [3.305, 3.33, 19.401], [9.61, 6.85, 23.134], [8.358, -0.156, 21.554], [1.823, 3.457, 17.928], [9.703, 8.547, 19.612], [1.968, 6.903, 18.021], [8.513, -0.11, 19.389], [3.105, 3.352, 21.55], [9.615, -0.152, 23.134], [8.318, 5.102, 23.508], [8.321, 1.602, 23.509], [0.683, 8.663, 18.169], [3.065, 5.106, 23.504], [6.333, 8.254, 16.037], [3.598, 4.359, 14.599], [6.945, 8.6, 22.038], [3.1, 6.859, 21.548], [0.579, 3.352, 21.742], [3.068, 1.603, 23.503], [4.357, 6.852, 23.133], [5.508, 1.6, 23.56], [3.354, 6.885, 19.483], [1.983, 10.319, 17.979], [8.318, 8.599, 23.511], [5.813, 5.109, 18.467], [8.662, 8.154, 11.476], [9.697, 5.023, 19.367], [5.92, 8.551, 14.058], [0.91, 5.146, 16.044], [9.525, 2.951, 17.316], [0.395, 7.016, 15.399], [6.534, 6.581, 13.767], [9.983, 10.095, 12.555], [4.711, 3.527, 17.844], [4.124, 0.296, 10.931], [5.6, 2.873, 14.435], [7.579, 6.505, 15.681], [4.505, 8.617, 19.651], [1.96, 3.428, 15.594], [2.816, -0.046, 15.532], [5.934, 4.6, 10.72], [4.491, 1.624, 15.989], [8.159, 6.53, 12.506], [7.04, -0.138, 18.011], [4.917, 4.303, 12.474]]}, "run_times": ["melt and quench of 2 cells with the learned potential PET-MAD, 64 runs (164 atoms): 2,007 to 5,425 s each on 4 vCPUs (AMD EPYC, Intel Xeon).", "r²SCAN relaxation, 127 runs (164 atoms): 134 to 1,088 s each on 16 vCPUs (AMD EPYC, Intel Xeon).", "HSE06 single point, 4 runs (164 atoms): 428 to 749 s each on 16 vCPUs (AMD EPYC)."]}